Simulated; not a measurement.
{"formula": "Zn2Ga3Al6", "space_group": "R-3m", "property": "plasma frequency and Fermi velocity", "method": {"name": "r²SCAN", "program": "The DFT code and BoltzTraP2 26.3.1", "known_error": "In our tests on 28 metals, its plasma frequencies missed the measured ones by 13% in the median and were mostly too high, most of all in the magnets Fe and FeSn, at 1.7 and 2.6 times the measured."}, "notes": ["The sums over the Fermi surface are at 300 K, without spin–orbit coupling. The plasma frequency is Drude's, unscreened. All electrons are taken to have one mean free path λ, which isn't calculated. Correlations that make electrons heavier are left out."], "caution": "Some of these results are doubtful; see the notes after them.", "structure": {"cell": {"a": 2.854, "c": 74.885}, "sites": [["Zn", "6c", 0, 0, 0.4555], ["Ga", "3a", 0, 0, 0], ["Ga", "6c", 0, 0, 0.2712], ["Al", "6c", 0, 0, 0.0928], ["Al", "6c", 0, 0, 0.1818], ["Al", "6c", 0, 0, 0.3644]], "relaxed_in": "r²SCAN", "starting_structure": "a calculated one from the Alexandria database"}, "values": {"plasma_frequency_eV": 10.53, "rms_fermi_velocity_1e5_m_per_s": 14.0, "resistivity_times_mean_free_path_1e-16_ohm_m2": 6.55, "lowest_plasma_frequency_eV": 10.49, "highest_plasma_frequency_eV": 10.61, "resistivity_times_mean_free_path_along_best_axis_1e-16_ohm_m2": 6.4, "resistivity_times_mean_free_path_along_worst_axis_1e-16_ohm_m2": 6.88}, "ground_state": {"method": "r²SCAN", "program": "dft", "energy_above_hull_meV_per_atom": 66, "magnetic_order": "none"}, "notes_on_the_results": {"notes": ["The plasma frequency is 10.49 eV in the ab plane and 10.61 along c, with a root mean square of 10.53. On their own k-mesh, these sums have 0.35 states per eV and atom at the Fermi level.", "The resistivity times λ is 6.40 × 10⁻¹⁶ Ω m² in the ab plane and 6.88 along c, with a harmonic mean of 6.55.", "A check of the slopes at some points suggests that the interpolation makes the plasma frequency about 4% too low."]}, "run_times": {"this_property": ["r²SCAN single point with band energies (11 atoms, 361 k-points, bands at 60 k-points): 18 s on 4 vCPUs (AMD EPYC).", "r²SCAN single point with band energies, 15 runs (11 atoms, 361 k-points): from 7 s (bands at 130 k-points) to 44 s (bands at 1,495 k-points) on 16 vCPUs (AMD EPYC), summing to 6.3 min.", "BoltzTraP2, band interpolation and Boltzmann transport, 5 runs (11 atoms, 12 bands): from 18 s (60 irreducible k-points) to 55 s (2,312 irreducible k-points) on 4 vCPUs (Intel Xeon), summing to 2.4 min.", "BoltzTraP2, band interpolation and Boltzmann transport (11 atoms, 12 bands, 7,473 irreducible k-points): 3.4 min on 32 vCPUs (Intel Xeon).", "Together these used 3.7 vCPU-hours."]}}